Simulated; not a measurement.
{"formula": "C", "space_group": "P6_3/mmc", "property": "formation and cohesive energy", "units": {"cohesive energy": "eV per atom"}, "notes": ["The measured volume is a single paper's, mostly at room temperature, and other papers' can differ from it by 1 or 2%.", "These energies are for 0 K, without zero-point motion, and without spin–orbit coupling unless their method names it.", "The starting structure is a measured one from the Crystallography Open Database, with 4 atoms in the primitive cell.", "A method without structure_from relaxed the crystal itself. Its time sums all of its runs on this crystal, with any search of magnetic orders. A method with structure_from starts from that ground state, whose runs its time leaves out, and so does one with relaxed_again_from, which then relaxes the crystal by its own method. Runs on elements and free atoms, which many crystals share, are mostly left out too. Machines differ, so like runs' times can differ severalfold. K-points are counted before symmetry."], "calculated": {"meta-GGAs": [{"method": "r²SCAN", "program": "our DFT code", "values": {"cohesive energy": 7.61}, "volume_above_measured_percent": 4.5, "vCPU_hours": 0.073, "longest_run": "Our DFT code, r²SCAN single point with band energies (4 atoms, 1,536 k-points, bands at 1,314 k-points): 9 s on 4 vCPUs (AMD EPYC)"}, {"method": "r²SCAN", "program": "VASP 6.6.1", "values": {"cohesive energy": 7.61}, "volume_above_measured_percent": 4.6}, {"method": "r²SCAN+rVV10", "program": "our DFT code", "values": {"cohesive energy": 7.71}, "volume_above_measured_percent": -1.2, "vCPU_hours": 0.15, "longest_run": "Our DFT code, r²SCAN+rVV10 relaxation (4 atoms, 1,125 k-points, 9 steps): 42 s on 4 vCPUs (Intel Xeon)"}]}, "without_a_value": [{"methods": ["AM05 in VASP"], "why": "It gave no result. The electrons did not reach self-consistency."}]}